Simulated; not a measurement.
{"formula": "LaCrUO6", "space_group": "P-31c", "property": "relaxed structure and formation energy", "method": {"name": "r²SCAN+U (U = 1 eV on Cr and 1 eV on uranium)", "program": "dft", "known_error": "On oxides and halides of Ce and uranium in our tests, it missed measured formation enthalpies by 0.04 eV per atom on average."}, "notes": ["A learned potential took the relaxation's first steps, and DFT finished it. No distortion of lower symmetry was looked for, except any that an order of spins or orbitals brings, so the crystal may be unstable against one.", "The values with spin–orbit coupling rest on a further run, with no atom moved and the spins started along c. All the others leave it out.", "The hull is built from a list of measured and predicted phases of these elements, in the same method. Most of those were relaxed by a learned potential and then loosely by DFT, which in a few left the potential's cell as it was.", "The energies of the metals with a U, and of O₂, F₂ and Cl₂, each have a shift that is fitted to measured formation enthalpies.", "Our list of phases has no other structure of this formula, so none was compared.", "Uranium has no stable isotope, so this crystal is radioactive.", "The formation energy isn't corrected for spin–orbit coupling.", "In our tests on oxides, the gap in r²SCAN with a U missed measured ones by 0.5 eV on average, and was about as often too wide as too narrow.", "With spin–orbit coupling a gap in r²SCAN+U is usually too narrow, so it needn't be nearer the real one than the gap without.", "r²SCAN+U can choose the wrong magnetic order, or give one to a crystal that really has none."], "caution": "Some of these results are doubtful; see the notes after them.", "structure": {"cell": {"a": 5.368, "c": 10.394}, "sites": [["La", "2b", 0, 0, 0], ["Cr", "2c", "1/3", "2/3", 0.25], ["U", "2d", "2/3", "1/3", 0.25], ["O", "12i", 0.0121, 0.3681, 0.144]], "relaxed_in": "r²SCAN+U (U = 1 eV on Cr and 1 eV on uranium)", "before_relaxation": {"source": "a calculated one from the Alexandria database", "space_group": "P-31c", "cell": {"a": 5.425, "c": 10.413}, "sites": [["La", "2b", 0, 0, 0], ["Cr", "2c", "1/3", "2/3", 0.25], ["U", "2d", "2/3", "1/3", 0.25], ["O", "12i", 0.0083, 0.3646, 0.1433]]}}, "values": {"formation_energy_eV_per_atom": -3.183, "energy_above_hull_meV_per_atom": 29, "band_gap_eV": 1.71, "gap_is_direct": true, "least_direct_gap_eV": 1.71, "density_g_per_cm3": 6.72, "volume_Å3_per_atom": 14.41, "magnetic_order": "antiferromagnetic", "kind_of_order_is_decided_in_this_method": false, "net_moment_μB_per_formula_unit": 0.0, "band_gap_with_spin_orbit_eV": 1.51, "dimensions_of_bonding": 3, "is_polar": false, "nearest_neighbours_Å": {"Cr–O": 2.0, "U–O": 2.08, "La–O": 2.45}, "neighbours": {"La": "6 O at 2.45 Å [LaO₆ octahedron, angles 87 to 93°]", "Cr": "6 O at 2.00 Å [CrO₆ octahedron, angles 83 to 93°]", "U": "6 O at 2.08 Å [UO₆ octahedron, angles 79 to 95°]", "O": "1 Cr at 2.00 Å, 1 U at 2.08 Å and 1 La at 2.45 Å"}, "shortest_distances_of_other_pairs_Å": {"Cr–U": 3.1}, "lowest_mixture_of_other_formulas": [{"formula": "La2U3O12", "space_group": "C2/m", "share_of_atoms": 0.472, "formation_energy_eV_per_atom": -3.458, "structure_is_from": "our own calculations"}, {"formula": "Cr2O3", "space_group": "R-3c", "share_of_atoms": 0.278, "formation_energy_eV_per_atom": -2.375, "structure_is_from": "the Materials Project"}, {"formula": "La2UO6", "space_group": "Immm", "share_of_atoms": 0.25, "formation_energy_eV_per_atom": -3.678, "structure_is_from": "the Materials Project"}], "energy_above_that_mixture_meV_per_atom": 29}, "notes_on_the_results": {"notes": ["The lowest orders that were compared lie within 1 meV per magnetic atom of each other, so in this method the crystal would order only below about 10 K, if at all, unless other pairs of spins couple more strongly.", "Through its 6 O, La shares corners with 6 Cr and 6 U. Through its 6 O, Cr shares edges with 3 U, and corners with 6 La. Through its 6 O, U shares edges with 3 Cr, and corners with 6 La.", "The formation energy is relative to double hcp La, Cr's fitted energy, uranium's fitted energy and O₂'s fitted energy.", "The magnetic order is undecided, since the lowest states are too close to rank with confidence.", "The gap depends on the order: in r²SCAN+U and on the same k-points, another state, with a net moment of 3.0 μB per formula unit, has a gap that is 0.22 eV narrower.", "Occupations of the d and f shells' natural orbitals, out of 1 for each spin, with U = 1 eV on Cr and 1 eV on uranium: Cr, majority 0.97 × 3, 0.31 × 2 and minority 0.24 × 2, 0.10 × 2, 0.08; U, majority 0.30 × 3, 0.13 × 3, 0.01 and minority 0.30, 0.27 × 2, 0.13, 0.12 × 2, 0.02.", "The band gap is direct, at Γ."]}, "run_times": {"relaxation_and_ground_state": ["The learned potential PET-OMat, first guess at the structure, which DFT may not use (18 atoms): 9 s on 4 vCPUs (AMD EPYC).", "r²SCAN+U single point, 5 runs: from 16 s (18 atoms, 32 k-points, light settings) to 63 s (18 atoms, 48 k-points, spin-polarised) on 4 vCPUs (Intel Xeon), summing to 2.8 min.", "r²SCAN+U single point, 5 runs (spin-polarised): from 17 s (36 atoms, 16 k-points, light settings) to 33 s (18 atoms, 196 k-points) on 16 vCPUs (Intel Xeon), summing to 1.9 min.", "r²SCAN+U relaxation (18 atoms, 48 k-points, spin-polarised, 5 steps): 69 s on 16 vCPUs (Intel Xeon).", "r²SCAN+U single point with band energies, 2 runs (18 atoms, 196 k-points, spin-polarised): 32 s (bands at 3 k-points) and 50 s (bands at 35 k-points) on 16 vCPUs (Intel Xeon).", "r²SCAN+U single point with band energies (18 atoms, 32 k-points, bands at 6 k-points, spin-polarised): 55 s on 4 vCPUs (Intel Xeon).", "r²SCAN+U+SOC single point with band energies, 2 runs (18 atoms, 32 k-points): 70 s (bands at 6 k-points) and 4.7 min (with a search for the band edges over many further k-points) on 16 vCPUs (Intel Xeon).", "Together these used 3.0 vCPU-hours."]}}